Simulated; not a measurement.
{"formula": "YTe5", "space_group": "Cmcm", "property": "one free layer's structure and bands, and the energy to peel it off the crystal", "method": {"name": "r²SCAN+rVV10", "program": "dft", "known_error": "In our tests its exfoliation energies lay within the wide scatter of measurements for three crystals and 35% under the one measurement for a fourth, and of gapless layers only graphene has been compared, whose work function it put 0.3 eV too low."}, "notes": ["The layer's values leave out spin–orbit coupling.", "The shortest contact between the crystal's layers is Te–Te.", "The layer was relaxed with about 14 Å of vacuum between its images, keeping its symmetry, and wasn't tested for distortions or unstable vibrations. Its cell is converged to about 0.3% by its stress, with any steps made between relaxations in fixed cells.", "The space group and the ground state are the bulk crystal's, as are the sizes of the errors in the later notes, though their warnings about the method hold for the layer too."], "values": {"exfoliation_energy_meV_per_Å2": 16.9, "exfoliation_energy_meV_per_atom": 77, "layer_band_gap_eV": 0.0, "layer_states_at_fermi_level_per_eV_per_atom": 0.26, "layer_work_function_eV": 5.4, "layer_magnetic_order": "none", "layer_thickness_between_outermost_nuclei_Å": 6.4, "layer_strain_when_freed_percent": {"least": 0.1, "greatest": 0.4}, "layer_spacing_in_the_crystal_Å": 7.9, "shortest_contact_between_layers_Å": 4.26}, "structure": {"free_layer": {"layer_group_in_its_standard_setting": "pmmn", "cell": {"a": 3.968, "b": 13.832, "gamma": 90.0}, "columns": ["element", "x", "y", "height_Å"], "atoms": [["Y", 0.75, 0.25, -1.221], ["Y", 0.25, 0.75, 1.221], ["Te", 0.25, 0.1514, -3.199], ["Te", 0.25, 0.3486, -3.199], ["Te", 0.75, 0.75, -1.18], ["Te", 0.25, 0.5663, -0.577], ["Te", 0.25, 0.9337, -0.577], ["Te", 0.75, 0.0663, 0.577], ["Te", 0.75, 0.4337, 0.577], ["Te", 0.25, 0.25, 1.18], ["Te", 0.75, 0.6514, 3.199], ["Te", 0.75, 0.8486, 3.199]], "relaxed_in": "r²SCAN+rVV10"}, "bulk_crystal": {"cell": {"a": 3.962, "b": 15.798, "c": 13.77}, "sites": [["Y", "4c", 0, 0.1773, 0.25], ["Te", "4c", 0, 0.8282, 0.25], ["Te", "8f", 0, 0.2889, 0.0642], ["Te", "8f", 0, 0.4496, 0.6509]], "relaxed_in": "r²SCAN+rVV10", "starting_structure": "a calculated one from the Alexandria database"}}, "ground_state": {"method": "r²SCAN+rVV10", "program": "dft", "energy_above_hull_meV_per_atom": 102, "magnetic_order": "none"}, "run_times": {"this_property": ["r²SCAN+rVV10 single point, 10 runs (12 atoms): from 20 s to 78 s (both of those: 504 k-points) on 16 vCPUs, summing to 6.8 min.", "r²SCAN+rVV10 relaxation in a fixed cell, 4 runs (12 atoms, 56 k-points, cell with vacuum, 5 steps): 26 to 93 s each on 16 vCPUs (Intel Xeon), summing to 3.8 min.", "r²SCAN+rVV10 single point with band energies (12 atoms, 56 k-points, bands at 74 k-points, cell with vacuum): 47 s on 16 vCPUs (Intel Xeon).", "Together these used 3.0 vCPU-hours."]}}